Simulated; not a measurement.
{"formula": "Zr2TiAuN", "space_group": "P4/mmm", "property": "orbital make-up of the electronic states", "method": {"name": "r²SCAN, with Löwdin's projections of the states", "program": "our DFT code", "known_error": "In our tests on 61 crystals, our DFT code and VASP agreed within 0.05 eV on a centre and 1 point on a share nine times in ten, but another choice of orbitals often changes a share by 10 to 60% of itself, and typically moves a centre by 0.1 eV, or by 0.3 for an early metal's d and 0.7 for a metal's p."}, "notes": ["Our DFT code projects the states on free atoms' orbitals, made orthogonal by Löwdin's method, and our own script averages over energy, so counts and shares are approximate.", "A shell's centre is the mean energy of the middle 80% of its filled states, over all its element's atoms, and its marks are the means around their 10% and 90% points. Its count includes its share of the bonds, so a formally empty shell has one too.", "What a shell has below the lowest energy that is counted, as in the 2s bands of N, O and F, is left out, so its count can be short.", "Energies are from the Fermi level, and states are counted down to −12 eV. A shell may have gaps between its marks, so its centre is a mean and needn't be a level. Weight in a distant band can pull a mark far out, and the centre too.", "Densities of states are of both spins, and are converged to about 5%, except beside narrow peaks and in dips. Those at the Fermi level are averaged over about 0.1 eV, so beside a steep edge they take in its tail.", "The rest of the states lies in shells that aren't named, such as most elements' outer s, or in no orbital, as between the atoms. Most metals' empty p shells aren't projected on, so their neighbours' counts and shares take in part of that weight.", "These states are calculated without spin–orbit coupling, which would split Au 5d.", "The remaining notes are on the crystal's structure and ground state.", "r²SCAN can give a metal moments that are too large, or that the real one lacks, and can choose the wrong order."], "structure": {"cell": {"a": 4.478, "c": 4.094}, "sites": [["Zr", "2e", 0, 0.5, 0.5], ["Ti", "1a", 0, 0, 0], ["Au", "1c", 0.5, 0.5, 0], ["N", "1b", 0, 0, 0.5]], "relaxed_in": "r²SCAN", "starting_structure": "a calculated one from the Alexandria database"}, "values": {"filled_shells": {"Zr 4d": {"electrons_per_atom": 2.9, "centre_eV": -2.44, "lower_mark_eV": -5.8, "upper_mark_eV": -0.4}, "Ti 3d": {"electrons_per_atom": 2.8, "centre_eV": -1.81, "lower_mark_eV": -5.5, "upper_mark_eV": -0.4}, "Au 5d": {"electrons_per_atom": 9.5, "centre_eV": -5.01, "lower_mark_eV": -5.5, "upper_mark_eV": -4.2}, "N 2p": {"electrons_per_atom": 4.1, "centre_eV": -5.2, "lower_mark_eV": -6.5, "upper_mark_eV": -3.9}}, "states_at_the_fermi_level_per_eV_per_atom": 0.44, "mean_states_per_eV_per_atom_in_ranges_from_the_fermi_level": {"−1.5 to 0 eV": 0.76, "−0.3 to 0 eV": 0.42, "0 to 0.3 eV": 0.42, "0 to 1.5 eV": 0.72}, "shares_at_the_fermi_level_percent": {"Zr 4d": 53, "Ti 3d": 30, "Au 5d": 7, "N 2p": 2, "the rest": 8}, "states_at_the_fermi_level_per_eV_per_atom_of_its_element": {"Zr 4d": 0.59, "Ti 3d": 0.66, "Au 5d": 0.17, "N 2p": 0.036}}, "ground_state": {"method": "r²SCAN", "program": "our DFT code", "energy_above_hull_meV_per_atom": 35, "magnetic_order": "antiferromagnetic"}, "notes_on_the_results": {"notes": ["Within 1.5 eV of the Fermi level the density of states, per eV and atom and averaged over about 0.1 eV, is highest (1.23) at +0.85 eV. Within 1.5 eV of the Fermi level it is lowest (0.40) at +0.20 eV."]}, "run_times": {"this_property": ["Our DFT code, r²SCAN single point with density of states (10 atoms, 288 k-points, 1,920-point k-mesh for the density of states, spin-polarised): 38 s on 16 vCPUs (AMD EPYC)."]}}